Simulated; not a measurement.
{"formula": "Bi3SbTe2", "space_group": "C2/c", "property": "electric field gradients and quadrupole couplings", "method": {"name": "r²SCAN+rVV10", "program": "dft", "known_error": "In our tests on 74 crystals, 83 quadrupole couplings of various elements lay typically 10% from the measured ones, and within 25% four times in five, though small ones can be far off."}, "notes": ["The gradients are for atoms at rest. Vzz is the tensor's principal value of largest size. A coupling is the size of eQVzz/h, for the isotope's tabulated quadrupole moment Q (Stone, IAEA, INDC(NDS)-0833, 2021, and for Bi arXiv:2503.19488). A site's number counts its element's sites in the structure's order. The gradients are calculated with harder PAW data than usual, which can change the gradients at elements other than Bi by about a tenth.", "Spin–orbit coupling is left out, which can move the gradients at and beside Bi, Sb and Te. In our tests it moved some heavy elements' by next to nothing, and Bi's in Bi₂Se₃ by over half."], "caution": "Some of these results are doubtful; see the notes after them.", "structure": {"cell": {"a": 7.923, "b": 12.921, "c": 8.004, "beta": 107.28}, "sites": [["Bi", "4c", 0.25, 0.25, 0], ["Bi", "8f", 0.2367, 0.0788, 0.4951], ["Sb", "4e", 0, 0.916, 0.25], ["Te", "4e", 0, 0.2476, 0.25], ["Te", "4e", 0, 0.5838, 0.25]], "relaxed_in": "r²SCAN+rVV10", "starting_structure": "a calculated one from the Alexandria database"}, "values": {"sites": {"Bi1": {"Vzz_1e21_V_per_m2": -24.3, "asymmetry": 0.72, "Vzz_axis": "towards a neighbouring Sb", "isotope": "209Bi", "quadrupole_coupling_size_MHz": 248, "highest_NQR_line_MHz": 39.6}, "Bi2": {"Vzz_1e21_V_per_m2": 23.6, "asymmetry": 0.16, "Vzz_axis": "towards a neighbouring Te", "isotope": "209Bi", "quadrupole_coupling_size_MHz": 240, "highest_NQR_line_MHz": 40.0}, "Sb": {"Vzz_1e21_V_per_m2": 5.32, "asymmetry": 0.63, "isotope": "121Sb", "quadrupole_coupling_size_MHz": 69.8, "highest_NQR_line_MHz": 19.6}, "Te1": {"Vzz_1e21_V_per_m2": -6.21, "asymmetry": 0.33}, "Te2": {"Vzz_1e21_V_per_m2": 8.15, "asymmetry": 0.76}}}, "ground_state": {"method": "r²SCAN+rVV10", "program": "dft", "energy_above_hull_meV_per_atom": 105, "magnetic_order": "none"}, "notes_on_the_results": {"notes": ["At Bi1, a coarser mesh of k-points changes the gradient by 16%.", "At Bi2, a coarser mesh of k-points changes the gradient by 12%.", "By Löwdin's projections, Bi1's p orbital along the axis of Vzz holds 1.01 electrons, and the two across it 0.94 each on average; Bi2's p orbital along the axis of Vzz holds 0.91 electrons, and the two across it 0.99 each on average. These counts move charge from anions to cations, so they compare only between sites with like neighbours, and to about 0.03 electron. In our tests an imbalance of under 0.2 electron followed the gradient poorly.", "At Sb, Te1 and Te2, a coarser mesh of k-points may change the gradient by up to a quarter, or by 0.04 × 10²¹ V/m² where it is small."]}, "run_times": {"this_property": ["r²SCAN+rVV10 single point with electric field gradients, 2 runs (12 atoms, 800 eV cutoff): 59 s (240 k-points) and 70 s (512 k-points) on 16 vCPUs (AMD EPYC).", "r²SCAN+rVV10 single point (12 atoms, 240 k-points): 29 s on 16 vCPUs (AMD EPYC).", "Together these used 42 vCPU-minutes."]}}